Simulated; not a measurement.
{"series": "Guests on As's site in GaAs (F-43m)", "what_changes": "the guest", "about": "These values are gathered from the members' own records, and the series may have further members that aren't given here. A pair of members is compared in the methods that have both. The methods disagree on it if two put it in opposite orders, each by more than any stated margin, and it's otherwise too close to tell if one is within that margin. Signs are counted likewise. A percentage is null where the mean size is within the margin. Agreement between methods doesn't show that they're right.", "quantities": [{"quantity": "the donor level, at which it stops being positive, in eV below the conduction-band bottom", "methods_and_checks": ["Each member is one guest atom in a supercell at one k-point, corrected for the cell's size, and usually by a larger cell in r²SCAN, which in narrow gaps has four. With VASP its structures were searched for in PBEsol and relaxed in r²SCAN, with rVV10 where that is named. The hybrids HSE06 and DD-RSH-CAM, in our DFT code, start mainly from those and from each other's, and r²SCAN's levels are set against HSE06's band edges, so the three aren't independent. Spin–orbit coupling is left out. Where an element has several sites, members may be on different ones. A value that isn't settled is left out, and the members' own records have further doubts. On 104 measured levels r²SCAN was 14% of the gap off on average, which passed our mark. It missed on 3d metals on a site and in Ge. On 105 measured levels HSE06 was 13% of the gap off on average, which passed our mark. It missed on 3d metals on a site, on interstitials and in Ge. On 98 measured levels DD-RSH-CAM was 16% of the gap off on average, which passed our mark. It missed on 3d metals on a site, on interstitials, in Ge, on single acceptors, on interstitial hydrogen and on 3d metals. The tests of the method as it's run here weren't blind: the calculation, and our rules for which values count, were refined after results on those cases had been seen, though nothing was fitted to them. In earlier blind tests against measurement, all three passed our mark on hydrogen and missed it on single donors, and r²SCAN passed it on 3d metals and missed it on single acceptors. A level in the gap is never negative, so the tally of signs says nothing here."], "members": [{"member": "H", "note": "It is (+2/0) in each method.", "r²SCAN": 0.87, "HSE06": 0.78, "DD-RSH-CAM": 1.05}, {"member": "B", "note": "None is counted, though there may be one, in each method."}, {"member": "C", "note": "None was found in each method."}, {"member": "N", "note": "None was found in each method."}, {"member": "O", "note": "It is (+1/−1) in each method.", "r²SCAN": 0.48, "HSE06": 0.42, "DD-RSH-CAM": 0.64}, {"member": "F", "note": "It is (+2/0) in each method. It was also given starting structures that our other runs suggested, which other members may have lacked.", "r²SCAN": 0.91, "HSE06": 0.81, "DD-RSH-CAM": 1.1}, {"member": "Si", "note": "None was found in each method."}, {"member": "P", "note": "None was found in each method."}, {"member": "S", "note": "A hydrogen-like model gives it in each method.", "r²SCAN": 0.01, "HSE06": 0.0, "DD-RSH-CAM": 0.0}, {"member": "Cl", "note": "It is (+2/0) in each method.", "r²SCAN": 0.32, "HSE06": 0.24, "DD-RSH-CAM": 0.46}, {"member": "Ge", "note": "None was found in r²SCAN and HSE06. None is counted, though there may be one, in DD-RSH-CAM."}, {"member": "Se", "note": "A hydrogen-like model gives it in each method.", "r²SCAN": 0.01, "HSE06": 0.0, "DD-RSH-CAM": 0.0}, {"member": "Br", "note": "It isn't settled in HSE06. It has no larger supercell.", "r²SCAN": 0.02, "DD-RSH-CAM": 0.23}, {"member": "Sn", "r²SCAN": 1.32, "HSE06": 1.11, "DD-RSH-CAM": 1.25}, {"member": "Sb", "note": "None was found in each method."}, {"member": "Te", "note": "A hydrogen-like model gives it in each method.", "r²SCAN": 0.01, "HSE06": 0.0, "DD-RSH-CAM": 0.0}, {"member": "I", "note": "A hydrogen-like model gives it in r²SCAN and HSE06. It isn't settled in DD-RSH-CAM.", "r²SCAN": 0.01, "HSE06": 0.0}, {"member": "Bi", "note": "None was found in r²SCAN and HSE06. None is counted, though there may be one, in DD-RSH-CAM."}], "agreement": {"margin": 0.05, "all methods": {"on_each_member's_sign": {"agree": 5, "disagree": 0, "too_close_to_tell": 5}, "on_each_pair's_order": {"agree": 34, "disagree": 0, "too_close_to_tell": 10}}, "HSE06 against r²SCAN": {"on_each_member's_sign": {"agree": 5, "disagree": 0, "too_close_to_tell": 4}, "on_each_pair's_order": {"agree": 29, "disagree": 0, "too_close_to_tell": 7}, "mean_difference": -0.0644, "mean_absolute_difference_as_percent_of_the_mean_size": 14.7, "mean_absolute_difference_in_changes_between_members_as_percent_of_their_mean_size": 12.8}, "DD-RSH-CAM against r²SCAN": {"on_each_member's_sign": {"agree": 5, "disagree": 0, "too_close_to_tell": 4}, "on_each_pair's_order": {"agree": 29, "disagree": 0, "too_close_to_tell": 7}, "mean_difference": 0.0867, "mean_absolute_difference_as_percent_of_the_mean_size": 24.8, "mean_absolute_difference_in_changes_between_members_as_percent_of_their_mean_size": 22.4}}}, {"quantity": "the acceptor level, at which it turns negative, in eV above the valence-band top", "methods_and_checks": ["Each member is one guest atom in a supercell at one k-point, corrected for the cell's size, and usually by a larger cell in r²SCAN, which in narrow gaps has four. With VASP its structures were searched for in PBEsol and relaxed in r²SCAN, with rVV10 where that is named. The hybrids HSE06 and DD-RSH-CAM, in our DFT code, start mainly from those and from each other's, and r²SCAN's levels are set against HSE06's band edges, so the three aren't independent. Spin–orbit coupling is left out. Where an element has several sites, members may be on different ones. A value that isn't settled is left out, and the members' own records have further doubts. On 104 measured levels r²SCAN was 14% of the gap off on average, which passed our mark. It missed on 3d metals on a site and in Ge. On 105 measured levels HSE06 was 13% of the gap off on average, which passed our mark. It missed on 3d metals on a site, on interstitials and in Ge. On 98 measured levels DD-RSH-CAM was 16% of the gap off on average, which passed our mark. It missed on 3d metals on a site, on interstitials, in Ge, on single acceptors, on interstitial hydrogen and on 3d metals. The tests of the method as it's run here weren't blind: the calculation, and our rules for which values count, were refined after results on those cases had been seen, though nothing was fitted to them. In earlier blind tests against measurement, all three passed our mark on hydrogen and missed it on single donors, and r²SCAN passed it on 3d metals and missed it on single acceptors. A level in the gap is never negative, so the tally of signs says nothing here."], "members": [{"member": "H", "note": "It is (0/−2) in each method.", "r²SCAN": 1.02, "HSE06": 1.08, "DD-RSH-CAM": 1.09}, {"member": "B", "note": "A hydrogen-like model gives it in r²SCAN. It isn't settled in HSE06 and DD-RSH-CAM.", "r²SCAN": 0.03}, {"member": "C", "note": "A hydrogen-like model gives it in each method.", "r²SCAN": 0.03, "HSE06": 0.03, "DD-RSH-CAM": 0.03}, {"member": "N", "note": "None was found in each method."}, {"member": "O", "note": "It is (+1/−1) in each method.", "r²SCAN": 0.87, "HSE06": 0.94, "DD-RSH-CAM": 0.93}, {"member": "F", "note": "It is (0/−2) in each method. It was also given starting structures that our other runs suggested, which other members may have lacked.", "r²SCAN": 1.24, "HSE06": 1.33, "DD-RSH-CAM": 1.41}, {"member": "Si", "note": "A hydrogen-like model gives it in r²SCAN. A spread carrier makes it less sure in HSE06 and DD-RSH-CAM.", "r²SCAN": 0.03, "HSE06": 0.18, "DD-RSH-CAM": 0.26}, {"member": "P", "note": "None was found in each method."}, {"member": "S", "note": "None was found in each method."}, {"member": "Cl", "note": "None was found in each method."}, {"member": "Ge", "note": "It is probably shallower than is given in r²SCAN. A spread carrier makes it less sure in HSE06 and DD-RSH-CAM.", "r²SCAN": 0.12, "HSE06": 0.18, "DD-RSH-CAM": 0.25}, {"member": "Se", "note": "None was found in each method."}, {"member": "Br", "note": "None is counted, though there may be one, in each method. It has no larger supercell."}, {"member": "Sn", "r²SCAN": 0.38, "HSE06": 0.31, "DD-RSH-CAM": 0.4}, {"member": "Sb", "note": "None was found in each method."}, {"member": "Te", "note": "None was found in each method."}, {"member": "I", "note": "None is counted, though there may be one, in r²SCAN and HSE06. It isn't settled in DD-RSH-CAM."}, {"member": "Bi", "note": "None was found in r²SCAN and HSE06. None is counted, though there may be one, in DD-RSH-CAM."}], "agreement": {"margin": 0.05, "all methods": {"on_each_member's_sign": {"agree": 5, "disagree": 0, "too_close_to_tell": 2}, "on_each_pair's_order": {"agree": 19, "disagree": 0, "too_close_to_tell": 2}}, "HSE06 against r²SCAN": {"on_each_member's_sign": {"agree": 5, "disagree": 0, "too_close_to_tell": 2}, "on_each_pair's_order": {"agree": 19, "disagree": 0, "too_close_to_tell": 2}, "mean_difference": 0.0514, "mean_absolute_difference_as_percent_of_the_mean_size": 13.6, "mean_absolute_difference_in_changes_between_members_as_percent_of_their_mean_size": 13.4}, "DD-RSH-CAM against r²SCAN": {"on_each_member's_sign": {"agree": 5, "disagree": 0, "too_close_to_tell": 2}, "on_each_pair's_order": {"agree": 19, "disagree": 0, "too_close_to_tell": 2}, "mean_difference": 0.0971, "mean_absolute_difference_as_percent_of_the_mean_size": 18.4, "mean_absolute_difference_in_changes_between_members_as_percent_of_their_mean_size": 16.7}}}, {"quantity": "formation energy from the elements at 0 K, with the Fermi level in mid-gap, in eV", "methods_and_checks": ["The guest comes from its element at 0 K, and any atom that it replaces returns to its own, so no compound limits their chemical potentials. The Fermi level is in the middle of HSE06's gap, and each method has its own lowest charge there. The elements have r²SCAN's structures and magnetic orders in each method, but for weak moments and moves worth under 0.05 eV, and any change that r²SCAN found in a larger supercell is added in each. Unless it's noted otherwise, the r²SCAN and rev-vdW-DF2 values are VASP's, shifted by our DFT code's difference from it on single points in r²SCAN. The HSE06 value comes from the same code and supercells as its levels, with no dispersion forces. The rev-vdW-DF2 value comes from single points in VASP on r²SCAN's structures and spins, at each charge within 0.5 eV of the lowest in r²SCAN. HSE06's and rev-vdW-DF2's formation energies haven't been checked against measurements."], "members": [{"member": "H", "r²SCAN": 3.35, "HSE06": 3.38, "rev-vdW-DF2": 2.79}, {"member": "B", "r²SCAN": 2.33, "HSE06": 2.49, "rev-vdW-DF2": 1.91}, {"member": "C", "r²SCAN": 2.44, "HSE06": 2.53, "rev-vdW-DF2": 2.02}, {"member": "N", "r²SCAN": 1.41, "HSE06": 1.56, "rev-vdW-DF2": 0.9}, {"member": "O", "r²SCAN": -0.25, "HSE06": -0.15, "rev-vdW-DF2": -0.64}, {"member": "F", "note": "It was also given starting structures that our other runs suggested, which other members may have lacked.", "r²SCAN": -0.71, "HSE06": -0.54, "rev-vdW-DF2": -1.12}, {"member": "Si", "r²SCAN": 1.18, "HSE06": 1.27, "rev-vdW-DF2": 0.99}, {"member": "P", "r²SCAN": -0.1, "HSE06": -0.1, "rev-vdW-DF2": -0.14}, {"member": "S", "r²SCAN": -0.14, "HSE06": -0.17, "rev-vdW-DF2": -0.25}, {"member": "Cl", "r²SCAN": 0.87, "HSE06": 0.93, "rev-vdW-DF2": 0.71}, {"member": "Ge", "r²SCAN": 1.05, "HSE06": 1.15, "rev-vdW-DF2": 0.91}, {"member": "Se", "r²SCAN": -0.1, "HSE06": -0.17, "rev-vdW-DF2": -0.09}, {"member": "Br", "note": "It has no larger supercell.", "r²SCAN": 1.26, "HSE06": 1.18, "rev-vdW-DF2": 1.21}, {"member": "Sn", "r²SCAN": 1.74, "HSE06": 1.85, "rev-vdW-DF2": 1.6}, {"member": "Sb", "r²SCAN": 0.68, "HSE06": 0.68, "rev-vdW-DF2": 0.77}, {"member": "Te", "r²SCAN": 0.48, "HSE06": 0.39, "rev-vdW-DF2": 0.56}, {"member": "I", "r²SCAN": 1.82, "HSE06": 1.72, "rev-vdW-DF2": 1.74}, {"member": "Bi", "r²SCAN": 1.35, "HSE06": 1.34, "rev-vdW-DF2": 1.37}], "agreement": {"margin": 0.1, "all methods": {"on_each_member's_sign": {"agree": 16, "disagree": 0, "too_close_to_tell": 2}, "on_each_pair's_order": {"agree": 135, "disagree": 3, "too_close_to_tell": 15}}, "HSE06 against r²SCAN": {"on_each_member's_sign": {"agree": 16, "disagree": 0, "too_close_to_tell": 2}, "on_each_pair's_order": {"agree": 140, "disagree": 0, "too_close_to_tell": 13}, "mean_difference": 0.0378, "mean_absolute_difference_as_percent_of_the_mean_size": 6.8, "mean_absolute_difference_in_changes_between_members_as_percent_of_their_mean_size": 8.4}, "rev-vdW-DF2 against r²SCAN": {"on_each_member's_sign": {"agree": 16, "disagree": 0, "too_close_to_tell": 2}, "on_each_pair's_order": {"agree": 141, "disagree": 1, "too_close_to_tell": 11}, "mean_difference": -0.19, "mean_absolute_difference_as_percent_of_the_mean_size": 18.0, "mean_absolute_difference_in_changes_between_members_as_percent_of_their_mean_size": 19.3}}}, {"quantity": "its charge with the Fermi level in mid-gap", "methods_and_checks": ["Each member is one guest atom in a supercell at one k-point, corrected for the cell's size, and usually by a larger cell in r²SCAN, which in narrow gaps has four. With VASP its structures were searched for in PBEsol and relaxed in r²SCAN, with rVV10 where that is named. The hybrids HSE06 and DD-RSH-CAM, in our DFT code, start mainly from those and from each other's, and r²SCAN's levels are set against HSE06's band edges, so the three aren't independent. Spin–orbit coupling is left out. Where an element has several sites, members may be on different ones. A value that isn't settled is left out, and the members' own records have further doubts. On 104 measured levels r²SCAN was 14% of the gap off on average, which passed our mark. It missed on 3d metals on a site and in Ge. On 105 measured levels HSE06 was 13% of the gap off on average, which passed our mark. It missed on 3d metals on a site, on interstitials and in Ge. On 98 measured levels DD-RSH-CAM was 16% of the gap off on average, which passed our mark. It missed on 3d metals on a site, on interstitials, in Ge, on single acceptors, on interstitial hydrogen and on 3d metals. The tests of the method as it's run here weren't blind: the calculation, and our rules for which values count, were refined after results on those cases had been seen, though nothing was fitted to them. In earlier blind tests against measurement, all three passed our mark on hydrogen and missed it on single donors, and r²SCAN passed it on 3d metals and missed it on single acceptors. In the tallies, a charge of 0 or two equal charges count as too close to tell."], "members": [{"member": "H", "r²SCAN": 0.0, "HSE06": 0.0, "DD-RSH-CAM": 0.0}, {"member": "B", "r²SCAN": -2.0, "HSE06": -2.0, "DD-RSH-CAM": -2.0}, {"member": "C", "r²SCAN": -1.0, "HSE06": -1.0, "DD-RSH-CAM": -1.0}, {"member": "N", "r²SCAN": 0.0, "HSE06": 0.0, "DD-RSH-CAM": 0.0}, {"member": "O", "r²SCAN": 1.0, "HSE06": 1.0, "DD-RSH-CAM": 1.0}, {"member": "F", "note": "It was also given starting structures that our other runs suggested, which other members may have lacked.", "r²SCAN": 0.0, "HSE06": 0.0, "DD-RSH-CAM": 0.0}, {"member": "Si", "r²SCAN": -1.0, "HSE06": -1.0, "DD-RSH-CAM": -1.0}, {"member": "P", "r²SCAN": 0.0, "HSE06": 0.0, "DD-RSH-CAM": 0.0}, {"member": "S", "r²SCAN": 1.0, "HSE06": 1.0, "DD-RSH-CAM": 1.0}, {"member": "Cl", "r²SCAN": 2.0, "HSE06": 2.0, "DD-RSH-CAM": 2.0}, {"member": "Ge", "r²SCAN": -1.0, "HSE06": -1.0, "DD-RSH-CAM": -1.0}, {"member": "Se", "r²SCAN": 1.0, "HSE06": 1.0, "DD-RSH-CAM": 1.0}, {"member": "Br", "note": "It has no larger supercell.", "r²SCAN": 2.0, "HSE06": 2.0, "DD-RSH-CAM": 2.0}, {"member": "Sn", "r²SCAN": -1.0, "HSE06": -1.0, "DD-RSH-CAM": -1.0}, {"member": "Sb", "r²SCAN": 0.0, "HSE06": 0.0, "DD-RSH-CAM": 0.0}, {"member": "Te", "r²SCAN": 1.0, "HSE06": 1.0, "DD-RSH-CAM": 1.0}, {"member": "I", "r²SCAN": 2.0, "HSE06": 2.0}, {"member": "Bi", "r²SCAN": 0.0, "HSE06": 0.0, "DD-RSH-CAM": 0.0}], "agreement": {"all methods": {"on_each_member's_sign": {"agree": 12, "disagree": 0, "too_close_to_tell": 6}, "on_each_pair's_order": {"agree": 123, "disagree": 0, "too_close_to_tell": 30}}, "HSE06 against r²SCAN": {"on_each_member's_sign": {"agree": 12, "disagree": 0, "too_close_to_tell": 6}, "on_each_pair's_order": {"agree": 123, "disagree": 0, "too_close_to_tell": 30}, "mean_difference": 0.0, "mean_absolute_difference_as_percent_of_the_mean_size": 0.0, "mean_absolute_difference_in_changes_between_members_as_percent_of_their_mean_size": 0.0}, "DD-RSH-CAM against r²SCAN": {"on_each_member's_sign": {"agree": 11, "disagree": 0, "too_close_to_tell": 6}, "on_each_pair's_order": {"agree": 108, "disagree": 0, "too_close_to_tell": 28}, "mean_difference": 0.0, "mean_absolute_difference_as_percent_of_the_mean_size": 0.0, "mean_absolute_difference_in_changes_between_members_as_percent_of_their_mean_size": 0.0}}}, {"quantity": "the distance from the guest to its nearest atom at that charge, in Å", "methods_and_checks": ["It is VASP's, in the first supercell, after a search in PBEsol, and wasn't checked against measurement. Each functional relaxes from the last one's structure, and stops once it's predicted to gain under 8 meV more (16 in r²SCAN, after its first step), so distances may be a few hundredths of an Å off its own minimum, or still the last one's."], "members": [{"member": "H", "r²SCAN": 1.58}, {"member": "B", "r²SCAN": 2.09}, {"member": "C", "r²SCAN": 2.06}, {"member": "N", "r²SCAN": 2.09}, {"member": "O", "r²SCAN": 2.03}, {"member": "F", "note": "It was also given starting structures that our other runs suggested, which other members may have lacked.", "r²SCAN": 2.04}, {"member": "Si", "r²SCAN": 2.37}, {"member": "P", "r²SCAN": 2.4}, {"member": "S", "r²SCAN": 2.46}, {"member": "Cl", "r²SCAN": 2.56}, {"member": "Ge", "r²SCAN": 2.39}, {"member": "Se", "r²SCAN": 2.55}, {"member": "Br", "note": "It has no larger supercell.", "r²SCAN": 2.72}, {"member": "Sn", "r²SCAN": 2.51}, {"member": "Sb", "r²SCAN": 2.57}, {"member": "Te", "r²SCAN": 2.66}, {"member": "I", "r²SCAN": 2.79}, {"member": "Bi", "r²SCAN": 2.62}]}]}